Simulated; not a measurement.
{"formula": "LaCu2Ag", "space_group": "Cmcm", "property": "optical response and colour of a metal", "method": {"name": "r²SCAN", "program": "dft", "known_error": "In our tests on 21 metals, its reflectance near 633 nm missed the measured one by 4 percentage points in the median, but by 19 to 28 in copper, TiN and AuAl₂, and in an earlier test by 38 in VN."}, "notes": ["The spectrum is that of independent particles, without local fields or spin–orbit coupling. The free electrons' damping isn't calculated, but taken as 0.1 eV. The transitions between bands are smeared by 0.1 eV, and their lifetimes, which would smooth peaks and dips, are left out.", "A reflectance is a flat surface's at normal incidence, and the colour is that of its mirror reflection in daylight. They and ε are means over polarisations. The film is free-standing and has that mean ε, and the sunlight is AM1.5G. The sphere is far smaller than the wavelength, and a value for a range is a mean over photon energy.", "r²SCAN puts the filled d bands of Cu and Ag too high, so any transitions from them begin too low, in a true metal by some tenths of an eV. r²SCAN misplaces the f levels of La, so the transitions from or to them are unreliable.", "The lowest plasmon is taken as the first energy at which ε₁ rises through zero with an ε₂ under 2, or under 5 if that zero is sharp. The strongest peak of energy loss can lie far higher. Over 8 eV ε₁ often grazes zero, so the plasmon can be many eV wide, and another zero could have counted. Its energy hasn't been tested against measurement."], "caution": "The crystal's structure or ground state is in some doubt; see the notes after the results.", "structure": {"cell": {"a": 4.055, "b": 18.549, "c": 4.308}, "sites": [["La", "4c", 0, 0.1203, 0.25], ["Cu", "4c", 0, 0.3161, 0.25], ["Cu", "4c", 0, 0.7478, 0.25], ["Ag", "4c", 0, 0.4558, 0.25]], "relaxed_in": "r²SCAN", "starting_structure": "a calculated one from the Alexandria database"}, "values": {"unscreened_plasma_energy_of_free_electrons_eV": 3.83, "least_unscreened_plasma_energy_over_polarisations_eV": 3.58, "polarisation_of_plasmon_and_onset": "along c", "lowest_plasmon_eV": 11.0, "interband_onset_eV": null, "reflectance_percent": {"450 nm": 48, "550 nm": 53, "633 nm": 65, "650 nm": 67}, "permittivity_at_633_nm": {"ε1": -8.6, "ε2": 10}, "interband_ε2": {"0.5 eV": 103, "0.75 eV": 60, "1 eV": 43, "1.25 eV": 29, "1.5 eV": 18, "2 eV": 9.9, "3 eV": 9.1, "5 eV": 5.4}, "plasmonic_quality_−ε1/ε2_at_633_nm": 0.83, "colour_CIELAB": {"L*": 79, "a*": 5, "b*": 7, "C*": 8}, "sunlight_absorbed_by_an_opaque_piece_percent": 34, "daylight_through_a_10_nm_film_percent": 38, "width_of_hyperbolic_range_eV": 0.0, "absorption_of_a_small_sphere_in_water_um2_per_um3": {"400 to 700 nm": 25, "700 to 1350 nm": 4.6}, "mean_interband_ε2_from_800_to_2500_nm": 46}, "ground_state": {"method": "r²SCAN", "program": "dft", "energy_above_hull_meV_per_atom": 41, "magnetic_order": "none"}, "notes_on_the_results": {"notes": ["The free electrons' plasma energy is 3.83 eV (3.9 along a, 3.6 along b and 4.0 along c). The plasmon is given for light polarised along c, where the crystal conducts best. With the transitions between bands, the lowest plasmon lies at 11.00 eV, where that polarisation's ε₁ rises through zero and ε₂, with the free electrons' part, is 1.1.", "For light polarised along c, the ε₂ of the transitions between bands is already over 1 at 0.3 eV, the lowest energy that is looked at, so no onset is given. A clear window, in which it stays under 1 just above the plasmon, is looked for only where the plasmon lies under 5 eV.", "At 633 nm, depending on the polarisation, it reflects 62% along a, 69% along b and 65% along c, a contrast of 7 points.", "The absorption of a small sphere of it in water has no strong, clear peak between 0.5 and 5 eV, but rises to 85 μm² per μm³ by 5 eV. The sphere's plasmon needs ε₁ near −3.5 and a small ε₂.", "From 2.87 eV to 3.06 eV, ε₁ is negative for one polarisation and positive for another, and that is the widest of several such stretches. But to count as hyperbolic it has to be larger in size than ε₂ in both, and no such range is 0.05 eV wide. Within that stretch it comes nearest at 2.98 eV, where ε is −3.7 + 9.3i along a, 0.52 + 8.7i along b and −4.5 + 9.5i along c.", "The remaining notes are on the crystal's structure and ground state.", "The crystal's relaxation moved far from the starting structure.", "The crystal's relaxation began in space group P2_1/m with 8 atoms in the primitive cell, and ended within 0.03 Å of the higher symmetry of space group Cmcm."]}, "run_times": {"this_property": ["r²SCAN single point with independent-particle optics (8 atoms, 360 k-points, 180-point k-mesh for the optics, 143 bands, k·p interpolation between the k-points): 2.5 min on 4 vCPUs (AMD EPYC)."]}}